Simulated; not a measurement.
{"formula": "Cu6GeMoS8", "space_group": "P6_3mc", "property": "refractive index and optical absorption", "method": {"name": "r²SCAN by independent particles, moved to HSE06's gap, without excitons, local fields, phonons or spin–orbit coupling", "program": "dft", "known_error": "In our tests on 54 crystals with direct gaps over 1.2 eV, it missed the refractive index measured below the gap by 3% on average, while Abbe numbers were about a quarter too high, and absorption near the edge was often only half the measured."}, "notes": ["The onsets share the error of HSE06's gap. In our tests on nine compounds of Cu with an early transition metal, HSE06 was usually too wide, by 0.3 eV on average, and in two such oxides of Ag it was within 0.25.", "Coordinates of k are in the reciprocal axes of the conventional cell.", "The remaining notes are on the crystal's structure and ground state.", "r²SCAN puts Cu's and Ag's filled d levels too high, so such a compound's gap is typically 0.6 to 1.1 eV too narrow, and can close."], "caution": "Some of these results are doubtful; see the notes after them.", "values": {"refractive_index_at_long_wavelengths": 2.78, "electronic_permittivity": 7.73, "refractive_index_at_589_nm": 3.38, "refractive_index_at_589_nm_by_polarisation": {"across c": 3.39, "along c": 3.35}, "birefringence_at_long_wavelengths": 0.008, "birefringence_at_589_nm": 0.044, "abbe_number": null, "onset_of_direct_absorption_at_1_per_μm_eV": 1.93, "onset_above_band_gap_eV": 0.13, "onset_of_direct_absorption_at_10_per_μm_eV": 2.3, "direct_absorption_at_589_nm_per_μm": 6.5, "efficiency_of_an_ideal_solar_cell_0.5_μm_thick_by_direct_absorption_percent": 22.3}, "structure": {"cell": {"a": 7.507, "c": 12.339}, "sites": [["Cu", "6c", 0.1621, 0.8379, 0], ["Cu", "6c", 0.4975, 0.5025, 0.2497], ["Ge", "2a", 0, 0, 0.2476], ["Mo", "2b", "1/3", "2/3", 0.8767], ["S", "2a", 0, 0, 0.4295], ["S", "2b", "1/3", "2/3", 0.6942], ["S", "6c", 0.1641, 0.8359, 0.1856], ["S", "6c", 0.497, 0.503, 0.9367]], "relaxed_in": "r²SCAN", "starting_structure": "a guess, made by putting other elements into another crystal's structure, and relaxing or resizing it with learned potentials"}, "ground_state": {"method": "r²SCAN", "program": "dft", "energy_above_hull_meV_per_atom": 0, "magnetic_order": "none"}, "notes_on_the_results": {"notes": ["Every transition is moved up by 0.76 eV, which makes the least direct gap 1.91 eV, as in HSE06. The band gap in HSE06 is 1.80 eV, and without phonons nothing is absorbed between the two. The calculated cell is nearly 4 copies of a smaller one, whose bands it folds together, so the least direct gap here may be an indirect gap of that smaller cell.", "The transition across r²SCAN's least direct gap, at a point near k = (0.22, 0, 0) in this cell's folded zone, is weak: its Kane energy 2|p|²/m is 0.06 eV, as a mean over polarisations (0.07 across c and 0.04 along c). That is summed over the 2 transitions within about 0.03 eV of the lowest. The first transition at that point whose mean Kane energy is 1 eV or more lies 2.13 eV higher.", "The polarisations' onsets lie close together: their spread, from where one reaches 1 per μm to where all do, is 0.01 eV.", "Up to 9 eV, the mean ε₂, smoothed by 0.1 eV, has peaks of 10 at 4.4 eV and 8.5 at 6.9 eV.", "Light of 589 nm lies above the direct gap, so the index there is the real part of a complex one, which we haven't tested and which can change fast with the wavelength. The mean index rises by 0.0995 from 656 to 486 nm, for an Abbe number of 23.9, which doesn't count, since the crystal absorbs at or near those wavelengths.", "Sunlight (AM1.5G) offers 19.5 mA/cm² above the band gap of 1.80 eV, of which a film 500 nm thick on a mirror, with no reflection at its front, absorbs 16.1 by direct transitions. With only the radiative loss of a perfect absorber with that gap, a film's efficiency would be 22.3%."]}, "run_times": {"this_property": ["HSE06 single point with band energies (32 atoms, 48 k-points, bands at 6 k-points): 88 s on 32 vCPUs (AMD EPYC).", "r²SCAN single point with independent-particle optics (32 atoms, 48 k-points, 318 bands, k·p interpolation between the k-points): 3.0 min on 4 vCPUs (AMD EPYC).", "r²SCAN single point with independent-particle optics (32 atoms, 48 k-points, 1 k-point for the optics, 54 empty bands): 89 s on 4 vCPUs (AMD EPYC).", "Together these used 65 vCPU-minutes."]}}